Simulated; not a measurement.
{"formula": "Cs2PdCdH6", "space_group": "Fm-3m", "property": "band gap", "method": {"name": "HSE06, without phonons or spin–orbit coupling, but for the values that name the coupling", "program": "dft", "known_error": "In our tests on nine compounds of Pd, Pt or Ir without moments, none an oxide, fluoride or chloride, HSE06 missed the measured gap by 0.3 eV on average, either way."}, "structure": {"cell": {"a": 9.012}, "sites": [["Cs", "8c", 0.25, 0.25, 0.25], ["Pd", "4a", 0, 0, 0], ["Cd", "4b", 0.5, 0.5, 0.5], ["H", "24e", 0.1824, 0, 0]], "relaxed_in": "r²SCAN", "starting_structure": "a calculated one from the Alexandria database"}, "values": {"band_gap_eV": 1.98, "gap_type": "direct", "valence_top_at": "L", "conduction_bottom_at": "L", "least_direct_gap_eV": 1.98, "band_gap_with_spin_orbit_eV": 1.92}, "ground_state": {"method": "r²SCAN", "program": "dft", "energy_above_hull_meV_per_atom": 79, "band_gap_eV": 1.66, "magnetic_order": "none"}, "notes_on_the_results": {"notes": ["The gap with spin–orbit coupling is HSE06's, less the 0.06 eV that the coupling takes from the gap in r²SCAN on this structure."]}, "run_times": {"this_property": ["HSE06 single point with band energies (10 atoms, 4×4×4 k-mesh, bands at 1 k-point): 10 s on 16 vCPUs (Intel Xeon).", "r²SCAN+SOC single point with band energies (10 atoms, 4×4×4 k-mesh, with a search for the band edges over many further k-points): 7 s on 16 vCPUs (Intel Xeon).", "Together these used 4.5 vCPU-minutes.", "Of these, the runs added for a study of the band edges with spin–orbit coupling (methods run: r²SCAN+SOC) used 1.9 vCPU-minutes.", "A calculation may also rest on runs that weren't added for it."]}}